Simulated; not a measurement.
{"formula": "MgMnPt2", "space_group": "I4/mmm", "property": "electric field gradients and quadrupole couplings", "method": {"name": "r²SCAN", "program": "dft", "known_error": "These runs use the DFT code's usual PAW data, as the ground state did."}, "notes": ["The gradients are for atoms at rest. Vzz is the tensor's principal value of largest size. A coupling is the size of eQVzz/h, for the isotope's tabulated quadrupole moment Q (Stone, IAEA, INDC(NDS)-0833, 2021).", "Spin–orbit coupling is left out, which can move the gradients at and beside Pt. In our tests it moved some heavy elements' by next to nothing, and Bi's in Bi₂Se₃ by over half.", "We haven't compared a gradient at Pt with measurement, so the known error doesn't cover it.", "The gradients are those of the magnetic state, whose order, uneven filling of the orbitals or slight distortion can give a site a gradient or an asymmetry that the structure's symmetry forbids. Where it makes a site's atoms differ, the largest is given. An NQR line leaves out the hyperfine field of that order, which would split it.", "The remaining notes are on the crystal's structure and ground state.", "r²SCAN can give a metal moments that are too large, or that the real one lacks, and can choose the wrong order."], "caution": "Some of these results are doubtful; see the notes after them.", "values": {"sites": {"Mg": {"Vzz_1e21_V_per_m2": -0.54, "asymmetry": 0.0, "isotope": "25Mg", "quadrupole_coupling_size_MHz": 2.6, "highest_NQR_line_MHz": 0.779}, "Mn": {"Vzz_1e21_V_per_m2": -2.13, "asymmetry": 0.0, "isotope": "55Mn", "quadrupole_coupling_size_MHz": 17.0, "highest_NQR_line_MHz": 5.11}, "Pt": {"Vzz_1e21_V_per_m2": 18.8, "asymmetry": 0.0, "Vzz_axis": "along c"}}}, "structure": {"cell": {"a": 4.125, "c": 7.119}, "sites": [["Mg", "2a", 0, 0, 0], ["Mn", "2b", 0, 0, 0.5], ["Pt", "4d", 0, 0.5, 0.25]], "relaxed_in": "r²SCAN", "starting_structure": "a calculated one from the Open Quantum Materials Database"}, "ground_state": {"method": "r²SCAN", "program": "dft", "energy_above_hull_meV_per_atom": 27, "magnetic_order": "antiferromagnetic"}, "notes_on_the_results": {"notes": ["By Löwdin's projections in the DFT code, Pt's d orbitals hold 9.27 electrons, and dxy + dx²−y² − (dxz + dyz)/2 − dz² is −0.05, with z along the axis of Vzz. These counts move charge from anions to cations, so they compare only between sites with like neighbours, and to about 0.03 electron. A positive imbalance makes Vzz more positive, but uneven p orbitals, which aren't counted, often outweigh it.", "The gradient at Pt is what is left of large parts that cancel.", "At Mg and Mn, a coarser mesh of k-points may change the gradient by up to a quarter, or by 0.04 × 10²¹ V/m² where it is small."]}, "run_times": {"this_property": ["r²SCAN single point with electric field gradients (8 atoms, 3,136 k-points, spin-polarised): 37 s on 16 vCPUs (Intel Xeon).", "r²SCAN single point with electric field gradients on a coarser k-mesh as a check (8 atoms, 1,452 k-points, spin-polarised): 3.3 min on 4 vCPUs (Intel Xeon).", "r²SCAN single point (8 atoms, 720 k-points, spin-polarised): 36 s on 4 vCPUs (AMD EPYC).", "Together these used 25 vCPU-minutes."]}}